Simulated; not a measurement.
{"formula": "KBiS2", "space_group": "R-3m", "property": "phonon spectrum", "method": {"name": "harmonic phonons by finite displacements in r²SCAN+rVV10", "program": "The DFT code for the forces and phonopy 4.13 for the interpolation, with our own scripts for the force constants and sums", "known_error": "In our tests of r²SCAN on insulators without moments, the highest optical frequency at Γ, without any longitudinal shift, was typically 1.3% from the measured one (91 crystals) and the entropy at 298 K 1.2% (62), with nine in ten within about 6 and 4%, but one soft polar mode was 30% too low."}, "notes": ["The force constants are from frozen waves at 8 distinct wavevectors, on a superlattice that is at least 16 Å across.", "The LO–TO splitting is from Born charges and ε∞ found by perturbation theory with r²SCAN.", "The optical frequencies at Γ are without the shift of the longitudinal modes.", "The sums over the modes are given whether or not the crystal survives to each temperature, and leave out anharmonicity and thermal expansion.", "An instability between the calculated wavevectors could be missed, as could a weak one to a uniform strain.", "The Debye temperature is that of a Debye spectrum with the same mean frequency, and can lie far from the usual one, which rests on the sound waves.", "The dispersion's lines are in the reciprocal axes of the conventional cell, and run from Γ up to the wave that doubles the primitive cell. A point with * is interpolated, which is least sure for the lowest branches, and can make a real mode imaginary. At ζ = 0 the longitudinal modes have their shift for that direction.", "Wavevectors q are in the reciprocal axes of the conventional cell.", "The vibrations are calculated without spin–orbit coupling, which can shift them with such heavy atoms.", "The remaining notes are on the crystal's structure and ground state.", "Without spin–orbit coupling, the gap in r²SCAN+rVV10 of a compound of Pb, Bi or Po can be far wider than the real one, as it is in PbTe and Bi₂Te₃.", "With spin–orbit coupling a gap in r²SCAN+rVV10 is usually too narrow, so it needn't be nearer the real one than the gap without."], "caution": "The crystal's structure or ground state is in some doubt; see the notes after the results.", "structure": {"cell": {"a": 4.105, "c": 22.032}, "sites": [["K", "3a", 0, 0, 0], ["Bi", "3b", 0, 0, 0.5], ["S", "6c", 0, 0, 0.2382]], "relaxed_in": "r²SCAN+rVV10", "starting_structure": "a measured one from the Crystallography Open Database"}, "values": {"has_imaginary_modes": false, "highest_frequency_cm-1": 277, "optical_frequencies_at_gamma_cm-1": [66, 66, 145, 145, 154, 216, 216, 227, 258], "highest_longitudinal_frequency_at_gamma_cm-1": 277, "frequencies_at_zone_boundary_cm-1": {"q = (0, 0, 3/2)": [30, 30, 60, 98, 98, 119, 119, 150, 219, 219, 266, 272], "q = (0, 1/2, 1)": [45, 47, 75, 75, 116, 152, 153, 166, 205, 207, 210, 249], "q = (1/2, 0, 1/2)": [46, 49, 100, 104, 128, 128, 138, 153, 203, 212, 218, 250]}, "dispersion_cm-1": {"(ζ, 0, 0)": {"ζ = 0": [0, 0, 0, 66, 96, 145, 154, 216, 216, 227, 258, 266], "ζ = 3/8*": [44, 60, 92, 103, 116, 122, 133, 165, 208, 215, 222, 252], "ζ = 3/4": [39, 43, 70, 71, 126, 145, 150, 167, 209, 209, 238, 251], "ζ = 9/8*": [33, 39, 55, 98, 102, 124, 146, 189, 201, 214, 255, 268], "ζ = 3/2": [45, 47, 75, 75, 116, 152, 153, 166, 205, 207, 210, 249]}, "(ζ, ζ, 0)": {"ζ = 0": [0, 0, 0, 66, 96, 145, 154, 216, 216, 227, 258, 266], "ζ = 1/6*": [42, 53, 83, 100, 120, 123, 158, 171, 190, 222, 235, 251], "ζ = 1/4": [45, 66, 91, 95, 120, 138, 152, 179, 187, 210, 219, 242], "ζ = 1/3*": [40, 88, 91, 106, 121, 129, 142, 185, 186, 211, 212, 246], "ζ = 1/2": [45, 47, 75, 75, 116, 152, 153, 166, 205, 207, 210, 249]}, "(0, 0, ζ)": {"ζ = 0": [0, 0, 0, 66, 66, 145, 145, 167, 216, 216, 258, 277], "ζ = 3/8*": [14, 14, 21, 69, 69, 142, 142, 165, 217, 217, 259, 277], "ζ = 3/4*": [23, 23, 40, 78, 78, 135, 135, 159, 218, 218, 261, 276], "ζ = 9/8*": [28, 28, 54, 90, 90, 126, 126, 153, 219, 219, 264, 274], "ζ = 3/2": [30, 30, 60, 98, 98, 119, 119, 150, 219, 219, 266, 272]}}, "density_of_states": {"bin_width_cm-1": 20, "percent_of_modes": [0, 3, 12, 7, 9, 8, 11, 11, 5, 7, 13, 5, 9, 1]}, "mean_frequency_cm-1": 145, "mean_frequency_by_element_cm-1": {"K": 126, "Bi": 74, "S": 189}, "debye_temperature_of_the_mean_frequency_K": 277, "widest_gap_cm-1": 0, "zero_point_energy_meV_per_atom": 26.9, "vibrational_free_energy_meV_per_atom": {"50 K": 26, "100 K": 21, "200 K": -2, "298 K": -36, "600 K": -185, "1000 K": -441}, "vibrational_entropy_J_per_K_mol_atoms": {"50 K": 5.4, "100 K": 14.6, "200 K": 28.7, "298 K": 37.9, "600 K": 54.9, "1000 K": 67.6}, "isochoric_heat_capacity_J_per_K_mol_atoms": {"50 K": 9.1, "100 K": 17.3, "200 K": 22.5, "298 K": 23.8, "600 K": 24.6, "1000 K": 24.8}, "isochoric_specific_heat_at_298_K_J_per_g_K": 0.305, "mean_on_site_force_constant_N_per_m": {"K": 39, "Bi": 92, "S": 73}, "rms_displacement_along_one_axis_at_298_K_Å": {"K": 0.127, "Bi": 0.11, "S": 0.107}, "rms_displacement_along_one_axis_at_0_K_Å": {"K": 0.061, "Bi": 0.037, "S": 0.057}, "rms_displacement_by_axis_at_298_K_Å": {"K": {"c": 0.119, "perpendicular to c": 0.13}, "Bi": {"c": 0.115, "perpendicular to c": 0.107}, "S": {"c": 0.103, "perpendicular to c": 0.11}}}, "ground_state": {"method": "r²SCAN+rVV10", "program": "dft", "energy_above_hull_meV_per_atom": 0, "magnetic_order": "none"}, "notes_on_the_results": {"notes": ["The zone's boundary is listed only where a wave doubles the cell. The softest mode there has 94% of its kinetic energy on Bi, and moves the atoms mostly perpendicular to c. Bi moves furthest.", "The spectrum has no gap wider than 6 cm⁻¹.", "The remaining notes are on the crystal's structure and ground state.", "Learned potentials relaxed some other structures of this formula and put them higher, and DFT didn't calculate them, so one may still be lower."]}, "run_times": {"this_property": ["r²SCAN+rVV10 single point, 7 runs (4 atoms, 256 k-points): 6 to 16 s each on 4 vCPUs (AMD EPYC), summing to 92 s.", "r²SCAN+rVV10 single point, 27 runs: from 7 s (8 atoms, 128 k-points) to 18 s (16 atoms, 64 k-points) on 16 vCPUs (AMD EPYC), summing to 5.7 min.", "r²SCAN DFPT permittivity and Born charges with their ground state (4 atoms, 196 k-points, further k-points of its own for the field's response): 22 s on 4 vCPUs (AMD EPYC).", "phonopy, phonon spectrum and thermal properties from given force constants (4 atoms): 2 s on 4 vCPUs (AMD EPYC).", "phonopy, phonon density of states from given force constants (4 atoms): 2 s on 4 vCPUs (AMD EPYC).", "phonopy, phonon dispersion from given force constants (4 atoms): 2 s on 4 vCPUs (AMD EPYC).", "Together these used 1.7 vCPU-hours."]}}